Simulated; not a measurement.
{"formula": "Bi8Se9", "space_group": "R-3m", "property": "surface energy and work function", "of": {"face": "(0 0 0 1)", "terminations": ["Bi, with Bi at 1.77 Å beneath it as cut", "Se, with Bi at 1.55 Å, Se at 3.43 Å, Bi at 5.36 Å, Se at 6.88 Å, Se at 9.64 Å, Bi at 11.16 Å, Se at 13.07 Å, Bi at 14.99 Å, Se at 16.51 Å and Se at 19.27 Å beneath it as cut"]}, "method": {"name": "r²SCAN+rVV10 on a slab", "program": "dft", "known_error": "In our r²SCAN tests, work functions were 0.2 eV too low on average and up to 0.7 (37 faces of 16 crystals), and five elements' mean surface energies within 21% of measurement; compounds' are untested."}, "notes": ["The surface stress is rough: in our test on one face of a metal, it went from 0.8 to 1.9 N/m with the mesh and the thickness.", "Layers, chains or molecules can stay where the learned potential left them, with forces under the limit, so the outer atoms' moves are unsure.", "The cut breaks no bond between nearest neighbours.", "The slab's two sides differ, so its energy and stress are their means, and any pair of numbers is in the order of the terminations.", "The slab is bare and stoichiometric. A learned potential (PET-OMat) chose its cut and starting positions, from which r²SCAN+rVV10 relaxed it, with its middle held. A reconstruction may have been missed, and no other thickness was tried.", "The values leave out spin–orbit coupling."], "caution": "The crystal's structure or ground state is in some doubt; see the notes after the results.", "structure": {"cell": {"a": 4.19, "c": 99.802}, "sites": [["Bi", "6c", 0, 0, 0.1154], ["Bi", "6c", 0, 0, 0.1755], ["Bi", "6c", 0, 0, 0.3525], ["Bi", "6c", 0, 0, 0.4106], ["Se", "3a", 0, 0, 0], ["Se", "6c", 0, 0, 0.0621], ["Se", "6c", 0, 0, 0.2367], ["Se", "6c", 0, 0, 0.2989], ["Se", "6c", 0, 0, 0.4643]], "relaxed_in": "r²SCAN+rVV10", "starting_structure": "a calculated one from the Materials Project", "slab": {"atoms": 17, "thickness_A": 33.3, "surface_cell": {"a": 4.19, "b": 4.19, "gamma": 120.0}}}, "values": {"mean_surface_energy_J_per_m2": 0.2, "cleavage_energy_meV_per_A2": 25.0, "work_function_eV": [4.26, 5.13], "mean_tensile_surface_stress_averaged_over_directions_N_per_m": 0.7, "outer_atoms_move_out_from_slab_middle_A": [{"Bi": 0.06}, {"Se": 0.0}]}, "ground_state": {"method": "r²SCAN+rVV10", "program": "dft", "energy_above_hull_meV_per_atom": 4, "magnetic_order": "none"}, "notes_on_the_results": {"notes": ["Another cut of this face gives 0.15 J/m², as the mean of its two sides.", "The remaining notes are on the crystal's structure and ground state.", "The ground state's bands, in r²SCAN+rVV10, touch or overlap only slightly, and that functional can close a real gap.", "Spin–orbit coupling takes the ground state's density of states at the Fermi level from 0.04 to 0.09 per eV per atom."]}, "run_times": {"this_property": ["The learned potential PET-OMat, first guess at the structure, which DFT may not use (17 atoms): 13 s on 4 vCPUs (AMD EPYC).", "The learned potential PET-OMat, screening and relaxations of candidate slabs, 2 runs: 4.6 min (at most 173 atoms, 1 face) and 9.4 min (at most 128 atoms, 15 faces) on 16 vCPUs (AMD EPYC).", "r²SCAN+rVV10 relaxation in a fixed cell, 2 runs (17 atoms, 81 k-points, cell with vacuum): 23 s (5 steps) and 26 s (6 steps) on 16 vCPUs (AMD EPYC).", "r²SCAN+rVV10 single point, 3 runs (17 atoms): from 18 s (169 k-points, cell with vacuum) to 31 s (338 k-points) on 16 vCPUs (AMD EPYC), summing to 70 s.", "Together these used 4.3 vCPU-hours.", "These runs were for 2 cuts of its faces together."]}}